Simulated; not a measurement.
{"formula": "Co2Ni", "space_group": "Immm", "property": "plasma frequency and Fermi velocity", "method": {"name": "r²SCAN", "program": "The DFT code and BoltzTraP2 26.3.1", "known_error": "In our tests on 28 metals, its plasma frequencies missed the measured ones by 13% in the median and were mostly too high, most of all in the magnets Fe and FeSn, at 1.7 and 2.6 times the measured."}, "notes": ["BoltzTraP2 interpolated the bands from 2428 irreducible k-points. The sums over the Fermi surface are at 300 K, without spin–orbit coupling. The plasma frequency is Drude's, unscreened. All electrons are taken to have one mean free path λ, which isn't calculated. Correlations that make electrons heavier are left out.", "These are the figures of the magnetic order that is given, and can change much with that order.", "The remaining notes are on the crystal's structure and ground state.", "r²SCAN puts the magnetic metals Cr, Fe and Co too low in energy beside many of their compounds, so one that has been made can seem unstable, most of all where that element is among its competing phases.", "r²SCAN can give a metal moments that are too large, or that the real one lacks, and can choose the wrong order."], "values": {"plasma_frequency_eV": 7.1, "rms_fermi_velocity_1e5_m_per_s": 4.37, "resistivity_times_mean_free_path_1e-16_ohm_m2": 6.02, "lowest_plasma_frequency_eV": 6.71, "highest_plasma_frequency_eV": 7.5, "resistivity_times_mean_free_path_along_best_axis_1e-16_ohm_m2": 5.3, "resistivity_times_mean_free_path_along_worst_axis_1e-16_ohm_m2": 7.18, "spin_polarisation_of_current_percent": 51}, "structure": {"cell": {"a": 2.42, "b": 3.581, "c": 7.364}, "sites": [["Co", "4i", 0, 0, 0.3335], ["Ni", "2a", 0, 0, 0]], "relaxed_in": "r²SCAN", "starting_structure": "a calculated one from the Alexandria database"}, "ground_state": {"method": "r²SCAN", "program": "dft", "energy_above_hull_meV_per_atom": 40, "magnetic_order": "ferromagnetic"}, "notes_on_the_results": {"notes": ["The plasma frequency is 7.50 eV along a, 7.08 along b and 6.71 along c, with a root mean square of 7.10.", "The resistivity times λ is 5.30 × 10⁻¹⁶ Ω m² along a, 5.85 along b and 7.18 along c, with a harmonic mean of 6.02.", "The mean plasma frequency is 6.17 eV for the majority spin and 3.52 eV for the minority spin, which add in squares. In these sums the two spins have 0.13 and 0.94 states per eV and atom, with root-mean-square velocities of 10.9 and 2.31 × 10⁵ m/s. With one relaxation time, the current's spin polarisation is 51%, in favour of the majority spin.", "The remaining notes are on the crystal's structure and ground state.", "Another structure of this formula, one from Alexandria in space group Cmcm, lies 25 meV per atom below the crystal."]}, "run_times": {"this_property": ["r²SCAN single point with band energies, 7 runs (3 atoms, 6,561 k-points, spin-polarised): from 10 s (bands at 408 k-points) to 18 s (bands at 809 k-points) on 16 vCPUs (AMD EPYC), summing to 89 s.", "BoltzTraP2, band interpolation and Boltzmann transport, 3 runs (3 atoms, 10 bands): from 22 s (980 irreducible k-points) to 52 s (2,428 irreducible k-points) on 4 vCPUs (AMD EPYC), summing to 1.7 min.", "Together these used 31 vCPU-minutes."]}}